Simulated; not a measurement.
{"formula": "InTe", "space_group": "I4/mcm", "property": "plasma frequency and Fermi velocity", "method": {"name": "r²SCAN+rVV10", "program": "The DFT code and BoltzTraP2 26.3.1", "known_error": "In our tests on 28 metals, its plasma frequencies missed the measured ones by 13% in the median and were mostly too high, most of all in the magnets Fe and FeSn, at 1.7 and 2.6 times the measured."}, "notes": ["BoltzTraP2 interpolated the bands from 511 irreducible k-points. The sums over the Fermi surface are at 300 K, without spin–orbit coupling. The plasma frequency is Drude's, unscreened. All electrons are taken to have one mean free path λ, which isn't calculated. Correlations that make electrons heavier are left out.", "The remaining notes are on the crystal's structure and ground state.", "A real form can lie above another if it is made at high pressure or temperature. DFT can also misrank two forms, as r²SCAN puts rutile above anatase, and hcp Co above bcc."], "caution": "Some of these results are doubtful; see the notes after them.", "structure": {"cell": {"a": 8.464, "c": 7.158}, "sites": [["In", "4a", 0, 0, 0.25], ["In", "4b", 0, 0.5, 0.25], ["Te", "8h", 0.1827, 0.6827, 0]], "relaxed_in": "r²SCAN+rVV10", "starting_structure": "a calculated one from the Materials Project"}, "values": {"plasma_frequency_eV": 0.43, "rms_fermi_velocity_1e5_m_per_s": 3.16, "resistivity_times_mean_free_path_1e-16_ohm_m2": 892, "lowest_plasma_frequency_eV": 0.39, "highest_plasma_frequency_eV": 0.45, "resistivity_times_mean_free_path_along_best_axis_1e-16_ohm_m2": 803, "resistivity_times_mean_free_path_along_worst_axis_1e-16_ohm_m2": null}, "ground_state": {"method": "r²SCAN+rVV10", "program": "dft", "energy_above_hull_meV_per_atom": 67, "magnetic_order": "none"}, "notes_on_the_results": {"notes": ["The plasma frequency is 0.45 eV in the ab plane and 0.39 along c, with a root mean square of 0.43.", "The resistivity times λ is 803 × 10⁻¹⁶ Ω m² in the ab plane and 1100 along c, with a harmonic mean of 892. A product of over 999 isn't given as a value, since it is only rough, and the k-mesh's noise can make it far too low.", "In this method it has few carriers, whose number rests on a slight overlap of the bands, so these figures are only rough.", "The remaining notes are on the crystal's structure and ground state.", "The crystal lies 67 meV per atom above another structure of this formula, one built by analogy with a form of InSe, in space group R3m.", "The ground state's bands, in r²SCAN+rVV10, touch or overlap only slightly, and that functional can close a real gap."]}, "run_times": {"this_property": ["r²SCAN+rVV10 single point with band energies (8 atoms, 192 k-points, bands at 40 k-points): 17 s on 4 vCPUs (AMD EPYC).", "r²SCAN+rVV10 single point with band energies, 6 runs (8 atoms, 192 k-points): from 8 s (bands at 84 k-points) to 32 s (bands at 320 k-points) on 16 vCPUs, summing to 1.8 min.", "BoltzTraP2, band interpolation and Boltzmann transport, 4 runs (8 atoms, 2 bands): from 3 s (511 irreducible k-points) to 4 s (196 irreducible k-points) on 4 vCPUs (AMD EPYC), summing to 15 s.", "Together these used 31 vCPU-minutes."]}}